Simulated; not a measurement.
{"fragment": "SiHCl", "formula": "SiHCl", "face": "Mo₅Si₃(110)", "about": "Part of a network of reactions for the thermal atomic layer deposition of Mo5Si3 on itself. The slab was cut from the crystal at rev-vdW-DF2's lattice (a = 9.661, c = 4.905 Å), and is 6.8 Å thick, with its lowest 39% of atoms held and Si outermost. In rev-vdW-DF2 it had the lowest surface energy of 18 endings of 3 low-index faces that aren't polar, each in its smallest cell, at chemical potentials midway between those of the film's equilibria with its two neighbouring solids. In rev-vdW-DF2's tests of this slab with Cl, CO and an adatom, a finer k-mesh than the energies' moved an energy of adsorption by up to 0.01 eV (0.7%), a wider cell (where the site was the same) by 0.010 eV (0.5%), and more held layers by 0.11 eV (5.8%), where the percentages are of those energies' mean size.", "method": "Plane-wave PAW DFT. rev-vdW-DF2 made the structures and vibrations, from starts that learned potentials proposed, and r²SCAN+rVV10, optB88-vdW and RPBE are single points on those structures. optB88-vdW is close kin to rev-vdW-DF2, so their agreement shows little, and RPBE has no dispersion, so it binds large fragments too weakly. A star marks what is adsorbed. Each fragment is alone in its cell on a clean face, where a film that grows is crowded and rough. Energies are electronic, with no zero-point energy unless they say so. The slab is Mo30Si24, with its lowest 21 atoms held, in a cell of 1.01 nm² by 22.5 Å, with a dipole correction. Its k-mesh is 2×2 shifted for structures and 3×3 for energies, which are extrapolated from a Gaussian smearing of 0.2 eV. Each energy had a search for lower electronic states. rev-vdW-DF2's also tested for a magnet, and the other methods have spin only where it found one. Free molecules and solids were relaxed in rev-vdW-DF2 too, in cells and meshes of their own, and each method has one cutoff for them and the slab. Atoms count as bonded within 1.22 times the sum of their covalent radii plus 0.1 Å, and hollows of different stacking aren't told apart. Wavenumbers are with the slab held still, so by the reduced mass the stretch of a bond to one of its atoms is too low, by up to about half where that atom is much the lighter.", "search": "The learned potential PET-MAD relaxed 40 starts, which were made by docking it at random sites. It then tried 16 changes to the lowest. Another learned potential relaxed 96 more starts. DFT relaxed 5 of the proposed structures.", "known_errors": ["Against 9 binding energies of H, O and small molecules on Ru, Rh and Ir, derived from measurements, the mean absolute error was 0.33 eV (29% of the mean size) in rev-vdW-DF2, 0.49 (43%) in r²SCAN+rVV10, 0.33 (29%) in optB88-vdW and 0.29 (25%) in RPBE. In rev-vdW-DF2, all of them were too strong. RPBE's error is mostly that of NH₃ and two alkanes, which it binds too weakly or not at all. In rev-vdW-DF2, 7 differences between them of over 0.2 eV (0.61 on average) were 25% off, and 100% had the right sign. So rev-vdW-DF2 missed our pass mark (0.2 eV and 25%, with differences under 50% off and 85% right in sign). Trends between faces are barely tested. No measured case had a halogen, a precursor or a large ligand, or was on Mo or a compound.", "A random 75 early fragments were searched again, about three times as hard and from another seed. In rev-vdW-DF2 that found a state over 0.1 eV lower (3% of a mean formation energy) in 6 of them, by at most 0.8 eV. The larger ones among them had had about 50 to 65 starts on PET-MAD, where later ones have 112."], "first_starts_that_became_something_else_on_PET-MAD": {"SiH* + Cl*": 8, "SiCl* + H*": 3}, "formation_energy_eV": {"reaction": "SiH4(g) + HCl(g) → SiHCl* + 2 H2(g)", "rev-vdW-DF2": -1.79, "r²SCAN+rVV10": -1.81, "optB88-vdW": -1.78, "RPBE": -1.17, "range": "0.64 eV, 39% of their mean size (0.03 eV without RPBE)", "signs": "agree"}, "in_rev-vdW-DF2": {"bonded": "Si to 2 Mo", "bonds_to_the_slab_Å": {"Si1–Mo(s)": [2.52, 2.52]}, "own_bonds_Å": {"Si1–H2": 1.5, "Si1–Cl3": 2.11}, "bader_charge_e": -0.19, "bader_charges_e": {"Si1": 1.2, "H2": -0.63, "Cl3": -0.75}, "work_function_eV": {"clean": 4.92, "with_it": 5.28}, "d_band_centre_of_the_bonded_atoms_when_clean_eV": -0.32, "largest_move_of_a_slab_atom_Å": 0.14, "wavenumbers_cm-1": "38 60 125 190 298 476 478 761 2090", "poses_and_their_eV_above_it_on_the_structures_mesh": [["Si to 2 Mo", 0.0], ["Si to 2 Mo and 1 Si; H to 1 Mo", 0.14], ["Si to 1 Mo and 1 Si", 0.4]], "structure_Å": "Si1 0.00 0.00 1.21; H2 -0.84 0.78 2.18; Cl3 1.23 -1.14 2.49; Mo(s) 1.00 0.98 -0.88; Mo(s) -0.90 -1.07 -0.88"}, "run_times": ["a search for a fragment's poses with the learned potential PET-MAD (57 atoms): 150 s on 16 vCPUs (AMD EPYC).", "relaxations with a learned potential, and not DFT (57 atoms): 6 s on one shared H100.", "rev-vdW-DF2 relaxation of a slab, 6 runs (54 to 57 atoms): 20 to 144 s each on 16 vCPUs (AMD EPYC, Intel Xeon).", "rev-vdW-DF2 single point on a slab, with a search for lower electronic states, 3 runs (54 to 57 atoms): 14 to 130 s each on 16 vCPUs (AMD EPYC, Intel Xeon).", "r²SCAN+rVV10 single point on a slab, with a search for lower electronic states, 2 runs (54 to 57 atoms): 105 to 139 s each on 16 vCPUs (AMD EPYC, Intel Xeon).", "optB88-vdW single point on a slab, with a search for lower electronic states, 2 runs (54 to 57 atoms): 19 to 40 s each on 16 vCPUs (AMD EPYC, Intel Xeon).", "RPBE single point on a slab, with a search for lower electronic states, 2 runs (54 to 57 atoms): 16 to 50 s each on 16 vCPUs (AMD EPYC, Intel Xeon).", "rev-vdW-DF2 force constants of an adsorbate by finite differences in the DFT code (57 atoms): 510 s on 16 vCPUs (AMD EPYC)."]}